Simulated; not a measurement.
{"formula": "HfC", "space_group": "Fm-3m", "property": "thermal expansion", "method": {"name": "the quasi-harmonic approximation to first order (Grüneisen's relation), by finite displacements in r²SCAN", "program": "The DFT code for the forces and stresses, with our own scripts for the phonons and their sums", "known_error": "In our test of r²SCAN on 24 metals, mostly elements, the mean coefficient near 300 K was typically 10% from the measured one, and nine in ten were within 27%."}, "notes": ["The phonons are frozen waves at 5 special wavevectors, in supercells of up to 8 atoms, with the crystal pulled and pushed by up to 0.8%.", "The modes and the stiffness are kept as at 0 K, so above 300 K a real crystal's coefficient usually rises further than these do.", "The full quasi-harmonic approximation, which lets the crystal soften as it swells and here, as a simplification, takes each frequency as a straight line in the strain, is no surer than the first order.", "In our test, a finer set of wavevectors typically moved the Grüneisen parameter of a group of modes by under 0.1, but by up to 0.4, and its mean frequency by up to 6%.", "The listed modes are at the volume of 0 K, and their Grüneisen parameters are for pressure from all sides. A single mode's is less sure than a group's, above all at a low frequency.", "Left out are defects, melting and other changes of phase, and any anharmonicity beyond the modes' shift with strain.", "A mean coefficient is over the directions, and at one temperature unless a range is named. The bulk moduli are Reuss's bound. Those at 0 and 300 K are the static lattice's at those temperatures' volumes, so they have only the softening that comes from swelling. The modes are grouped by frequency, and their Grüneisen parameters are weighted by heat capacity. Those, the thermal pressures and any compliances are at the volume of 0 K with zero-point motion, and the mean coefficient is the thermal pressure over three times the modulus there.", "Wavevectors q are in the reciprocal axes of the conventional cell.", "The values leave out spin–orbit coupling."], "values": {"mean_linear_expansion_at_300_K_1e-6_per_K": 5.6, "mean_linear_expansion_by_temperature_1e-6_per_K": {"100 K": 2.7, "200 K": 4.5, "300 K": 5.6, "400 K": 6.2, "500 K": 6.5, "700 K": 6.8, "1000 K": 7.0, "1300 K": 7.1}, "mean_linear_expansion_from_300_to_1000_K_1e-6_per_K": 6.6, "fully_quasi_harmonic_expansion_at_300_K_1e-6_per_K": 5.7, "mean_gruneisen_parameter_at_300_K": 1.61, "mean_frequency_by_half_of_the_modes_cm-1": {"lower": 157, "upper": 565}, "gruneisen_parameter_by_half_of_the_modes": {"lower": 1.7, "upper": 1.4}, "part_of_mean_expansion_by_half_of_the_modes_1e-6_per_K": {"lower": 3.8, "upper": 1.8}, "thermal_pressure_at_300_K_MPa_per_K": 4.0, "zero_point_swelling_percent_of_volume": 0.52, "volume_at_300_K_Å3_per_atom": 12.59, "density_at_300_K_g_per_cm3": 12.56, "static_bulk_modulus_GPa": 245, "bulk_modulus_at_0_K_GPa": 241, "bulk_modulus_at_300_K_GPa": 239, "heat_capacity_at_constant_pressure_at_300_K_J_per_K_mol_atoms": 19.1, "specific_heat_at_300_K_J_per_g_K": 0.201, "electrons_part_of_heat_capacity_J_per_K_mol_atoms": 0.1, "calculated_wavevectors": [{"at": "q = (1/4, 1/4, 1/4)", "percent_of_zone": 12.5, "modes_as_cm-1_and_gruneisen_parameter": [[99, 2.1], [99, 2.1], [168, 1.2], [486, 1.73], [486, 1.73], [618, 1.19]]}, {"at": "q = (1/2, 0, 0)", "percent_of_zone": 12.5, "modes_as_cm-1_and_gruneisen_parameter": [[113, 1.1], [113, 1.1], [160, 2.1], [457, 1.88], [457, 1.88], [629, 1.17]]}, {"at": "q = (3/4, 1/4, 1/4)", "percent_of_zone": 37.5, "modes_as_cm-1_and_gruneisen_parameter": [[141, 2.0], [159, 1.9], [207, 1.46], [520, 1.52], [572, 1.36], [636, 1.18]]}, {"at": "q = (1/2, 1/2, 0)", "percent_of_zone": 25.0, "modes_as_cm-1_and_gruneisen_parameter": [[127, 2.6], [149, 1.4], [207, 1.4], [529, 1.53], [558, 1.43], [667, 1.14]]}, {"at": "W", "percent_of_zone": 12.5, "modes_as_cm-1_and_gruneisen_parameter": [[176, 1.72], [176, 1.72], [180, 1.57], [560, 1.36], [560, 1.36], [625, 1.25]]}]}, "measured": ["The measured bulk modulus is 242 GPa, at room temperature (quoted by Lu et al., Acta Materialia, 2007).", "The measured heat capacity is 19.05 J/(K·mol of atoms), at 298 K (quoted by Ushakov et al., Materials, 2019).", "The measured mean linear thermal expansion is 6.59 × 10⁻⁶/K, from 298 to 885 K, by interferometric dilatometry, on dense samples (Grisaffe, Journal of the American Ceramic Society, 1960).", "Measured: bulk modulus 241 GPa (298 K).", "Measured: bulk modulus 242 GPa (B1 NaCl, 298 K).", "Measured: density 12.7 g/cm³ (cubic).", "Measured: density 12.7 g/cm³ (ceramic, 298 K).", "Measured: density 12.3 g/cm³ (fcc).", "Measured: heat capacity 37.4 J/(mol K) (B1).", "Measured: heat capacity 37.28 J/(mol K), or 18.64 J/(K·mol of atoms) (295.35 K, zone-refined).", "Measured: linear thermal expansion coefficient 6.6 10⁻⁶/K (fcc).", "Measured: linear thermal expansion coefficient 6.73 10⁻⁶/K (face-centred cubic)."], "structure": {"cell": {"a": 4.641}, "sites": [["Hf", "4a", 0, 0, 0], ["C", "4b", 0.5, 0.5, 0.5]], "relaxed_in": "r²SCAN", "starting_structure": "a calculated one from the Materials Project"}, "ground_state": {"method": "r²SCAN", "program": "dft", "energy_above_hull_meV_per_atom": 0, "magnetic_order": "none"}, "notes_on_the_results": {"notes": ["The wavevectors were chosen by the learned potentials PET-OMAD and PET-MAD, which give 5.6 and 6.9 × 10⁻⁶/K for the mean coefficient at 300 K, on structures that the potentials relaxed and DFT didn't. In our tests such a set typically missed a denser one's mean coefficient by 1%, and one time in ten by 4%.", "No mode at these wavevectors has a negative Grüneisen parameter.", "In DFT the crystal has no imaginary mode at the wavevectors that were calculated for these numbers, near the volume that zero-point motion gives it. The electrons are smeared by 0.25 eV, which can hide an instability that comes from states near the Fermi level. The crystal is stable throughout the zone in the learned potentials PET-OMAD, PET-MAD and PET-OMat, on structures that the potentials relaxed and DFT didn't.", "A separate calculation of its harmonic spectrum, by frozen waves, found no imaginary mode at its own wavevectors."]}, "run_times": {"this_property": ["The learned potential PET-OMAD, relaxation, and quasi-harmonic phonons in supercells (2-atom unit cell): 18 s on 4 vCPUs (AMD EPYC).", "The learned potential PET-MAD, relaxation, and quasi-harmonic phonons in supercells (2-atom unit cell): 38 s on 4 vCPUs (AMD EPYC).", "The learned potential PET-OMat, relaxation, and quasi-harmonic phonons in supercells (2-atom unit cell): 31 s on 4 vCPUs (AMD EPYC).", "r²SCAN single point, 18 runs: from 10 s (2 atoms, 21×21×21 k-mesh) to 59 s (8 atoms, 294 k-points) on 4 vCPUs (AMD EPYC), summing to 10 min.", "Together these used 47 vCPU-minutes."]}}